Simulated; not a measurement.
{"formula": "ZrMnIr2", "space_group": "P4/mmm", "property": "relaxed structure and formation energy", "method": {"name": "r²SCAN", "program": "our DFT code", "known_error": "On magnetic metals in our tests, it missed measured formation enthalpies by 0.08 eV per atom and volumes by 2% on average. Its competing phases and elements may have used any of our builds. Put on one zero, their energies agreed within 0.13 meV per atom in nine of ten, but about one magnetic run in fifty ended in another state."}, "notes": ["A learned potential took the relaxation's first steps, and DFT finished it. No distortion of lower symmetry was looked for, except any that an order of spins or orbitals brings, so the crystal may be unstable against one.", "The values with spin–orbit coupling rest on a further run, with no atom moved and the spins started along c. All the others leave it out. In our tests on six compounds, our DFT code and VASP differed by 0.01 eV per atom on average in the coupling's effect on the formation energy.", "The hull is built from a list of measured and predicted phases of these elements, in the same method. Most of those were relaxed by a learned potential and then loosely by DFT, which in a few left the potential's cell as it was.", "In our tests the cohesive energies of 22 transition metals missed by 0.4 eV per atom on average, and a compound carries its elements' errors in proportion.", "The states at the Fermi level are averaged over about 0.1 eV.", "The formation energy is relative to ω-Zr (lower in r²SCAN than its usual form), antiferromagnetic δ-Mn (lower in r²SCAN than its usual form) and fcc Ir.", "r²SCAN can give a metal moments that are too large, or that the real one lacks, and can choose the wrong order."], "structure": {"cell": {"a": 4.192, "c": 3.596}, "sites": [["Zr", "1a", 0, 0, 0], ["Mn", "1c", 0.5, 0.5, 0], ["Ir", "2e", 0, 0.5, 0.5]], "relaxed_in": "r²SCAN", "before_relaxation": {"source": "a calculated one from the Alexandria database", "space_group": "P4/mmm", "cell": {"a": 4.248, "c": 3.569}, "sites": [["Zr", "1a", 0, 0, 0], ["Mn", "1c", 0.5, 0.5, 0], ["Ir", "2e", 0, 0.5, 0.5]]}}, "values": {"formation_energy_eV_per_atom": -0.777, "energy_above_hull_meV_per_atom": 0, "cohesive_energy_eV_per_atom": 6.57, "band_gap_eV": 0.0, "states_at_fermi_level_per_eV_per_atom": 0.29, "unenhanced_sommerfeld_coefficient_mJ_per_K2_per_mol_of_atoms": 0.69, "density_g_per_cm3": 13.94, "volume_Å3_per_atom": 15.8, "magnetic_order": "antiferromagnetic", "kind_of_order_is_decided_in_this_method": true, "net_moment_μB_per_formula_unit": 0.0, "formation_energy_with_spin_orbit_eV_per_atom": -0.763, "band_gap_with_spin_orbit_eV": 0.0, "states_at_fermi_level_with_spin_orbit_per_eV_per_atom": 0.29, "dimensions_of_bonding": 3, "is_polar": false, "nearest_neighbours_Å": {"Mn–Ir": 2.76, "Zr–Ir": 2.76}, "neighbours": {"Zr": "8 Ir at 2.76 Å and 4 Mn at 2.96 Å [cuboctahedron]", "Mn": "8 Ir at 2.76 Å and 4 Zr at 2.96 Å [cuboctahedron]", "Ir": "4 Zr at 2.76 Å, 4 Mn at 2.76 Å and 4 Ir at 2.96 Å [cuboctahedron]"}, "shortest_distances_of_other_pairs_Å": {"Zr–Zr": 3.6, "Mn–Mn": 3.6}, "lowest_mixture_of_other_formulas": [{"formula": "MnIr", "space_group": "P4/mmm", "share_of_atoms": 0.5, "formation_energy_eV_per_atom": -0.471, "structure_is_by_analogy": true}, {"formula": "ZrIr", "space_group": "Cmcm", "share_of_atoms": 0.5, "formation_energy_eV_per_atom": -0.972, "structure_is_from": "the Materials Project"}], "energy_above_that_mixture_meV_per_atom": -56}, "notes_on_the_results": {"notes": ["Another structure of this formula, one built by analogy with a form of ZrMnRh₂, in space group Fm-3m, lies 41 meV per atom above the crystal.", "The relaxed crystal is itself among the listed phases, one from our own calculations."]}, "run_times": {"relaxation_and_ground_state": ["The learned potential PET-OMat, first guess at the structure, which DFT may not use (4 atoms): 10 s on 4 vCPUs (AMD EPYC).", "Our DFT code, r²SCAN single point, 13 runs (spin-polarised): from 7 s (4 atoms, 128 k-points) to 23 s (8 atoms, 384 k-points, light settings) on 4 vCPUs (AMD EPYC), summing to 2.8 min.", "Our DFT code, r²SCAN single point, 5 runs (spin-polarised): from 8 s (16 atoms, 196 k-points, light settings) to 15 s (16 atoms, 256 k-points, light settings) on 16 vCPUs (AMD EPYC), summing to 56 s.", "Our DFT code, r²SCAN relaxation (4 atoms, 588 k-points, spin-polarised, 6 steps): 20 s on 4 vCPUs (AMD EPYC).", "Our DFT code, r²SCAN relaxation, 3 runs (spin-polarised): from 14 s (8 atoms, 288 k-points, 6 steps) to 21 s (4 atoms, 3,146 k-points, 6 steps) on 16 vCPUs (AMD EPYC), summing to 54 s.", "Our DFT code, r²SCAN single point with band energies (8 atoms, 700 k-points, bands at 293 k-points, spin-polarised): 22 s on 16 vCPUs (AMD EPYC).", "Our DFT code, r²SCAN single point with density of states (8 atoms, 160 k-points, 1,280-point k-mesh for the density of states, spin-polarised): 13 s on 16 vCPUs (AMD EPYC).", "Our DFT code, r²SCAN+SOC single point with density of states (8 atoms, 160 k-points, 1,280-point k-mesh for the density of states): 32 s on 16 vCPUs (AMD EPYC).", "Together these used 60 vCPU-minutes."]}}